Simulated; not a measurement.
{"formula": "LiPbBiF8", "space_group": "I-4", "property": "orbital make-up of the electronic states", "method": {"name": "r²SCAN, with Löwdin's projections of the states", "program": "our DFT code", "known_error": "In our tests on 61 crystals, our DFT code and VASP agreed within 0.05 eV on a centre and 1 point on a share nine times in ten, but another choice of orbitals often changes a share by 10 to 60% of itself, and typically moves a centre by 0.1 eV, or by 0.3 for an early metal's d and 0.7 for a metal's p."}, "notes": ["Our DFT code projects the states on free atoms' orbitals, made orthogonal by Löwdin's method, and our own script averages over energy, so counts and shares are approximate.", "A shell's centre is the mean energy of the middle 80% of its filled states, over all its element's atoms, and its marks are the means around their 10% and 90% points. Its count includes its share of the bonds, so a formally empty shell has one too.", "What a shell has below the lowest energy that is counted, as in the 2s bands of N, O and F, is left out, so its count can be short.", "Energies are from the valence-band top, and states are counted down to −12 eV, or −17 for Pb 6s and Bi 6s. A shell may have gaps between its marks, so its centre is a mean and needn't be a level. Weight in a distant band can pull a mark far out, and the centre too.", "The shares of the highest filled and the lowest empty state are means over any states that are degenerate with them. Those within 0.3 eV can differ, since a flatter band nearby can outweigh that state.", "The rest of the states lies in shells that aren't named, such as most elements' outer s, or in no orbital, as between the atoms. Most metals' empty p shells aren't projected on, so their neighbours' counts and shares take in part of that weight.", "These states are calculated without spin–orbit coupling, which would split Bi 6p and Pb 6p.", "The remaining notes are on the crystal's structure and ground state.", "The gap of a halide in r²SCAN is typically 25 to 35% too narrow, by our tests."], "values": {"filled_shells": {"Pb 6s": {"electrons_per_atom": 0.8, "centre_eV": -6.84, "lower_mark_eV": -7.5, "upper_mark_eV": -6.6}, "Pb 6p": {"electrons_per_atom": 0.7, "centre_eV": -3.95, "lower_mark_eV": -4.3, "upper_mark_eV": -3.0}, "Bi 6s": {"electrons_per_atom": 1.9, "centre_eV": -6.73, "lower_mark_eV": -8.7, "upper_mark_eV": -0.2}, "Bi 6p": {"electrons_per_atom": 0.9, "centre_eV": -3.79, "lower_mark_eV": -4.3, "upper_mark_eV": -2.8}, "F 2p": {"electrons_per_atom": 5.6, "centre_eV": -2.35, "lower_mark_eV": -4.3, "upper_mark_eV": -1.3}}, "shares_within_0.3_eV_of_the_valence_band_top_percent": {"F 2p": 74, "Bi 6s": 24, "the rest": 1}, "shares_within_0.3_eV_of_the_conduction_band_bottom_percent": {"Pb 6s": 47, "F 2p": 44, "Bi 6p": 2, "Bi 6s": 1, "the rest": 5}, "shares_of_the_highest_filled_state_percent": {"F 2p": 76, "Bi 6s": 23, "the rest": 1}, "shares_of_the_lowest_empty_state_percent": {"Pb 6s": 46, "F 2p": 43, "Bi 6p": 6, "the rest": 5}}, "structure": {"cell": {"a": 5.313, "c": 10.589}, "sites": [["Li", "2a", 0, 0, 0], ["Pb", "2c", 0, 0.5, 0.25], ["Bi", "2b", 0, 0, 0.5], ["F", "8g", 0.1453, 0.2882, 0.0781], ["F", "8g", 0.1856, 0.8053, 0.6788]], "relaxed_in": "r²SCAN", "starting_structure": "a calculated one, made by putting other elements into a structure from the Materials Project or the Crystallography Open Database and relaxing it with the learned potential PET-OMat"}, "ground_state": {"method": "r²SCAN", "program": "our DFT code", "energy_above_hull_meV_per_atom": 23, "magnetic_order": "none"}, "run_times": {"this_property": ["Our DFT code, r²SCAN single point with density of states (11 atoms, 6×6×6 k-mesh, 12×12×12 k-mesh for the density of states): 11 s on 16 vCPUs (AMD EPYC)."]}}